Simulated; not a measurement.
{"formula": "SrNb6O16", "space_group": "Amm2", "property": "piezoelectric response", "method": {"name": "r²SCAN, from the Berry phases and stresses of strained cells, the Born charges and the vibrations at Γ, at 0 K", "program": "dft", "known_error": "In our tests of r²SCAN on three crystals like wurtzite, d₃₃ was 2 to 20% from the measured one, and a soft crystal's coefficients, or those whose electrons' and atoms' parts largely cancel, can be much further off."}, "notes": ["The remaining notes are on the crystal's structure and ground state.", "The gap in r²SCAN is typically 20 to 30% too narrow, by our tests."], "caution": "Some of these results are doubtful; see the notes after them.", "structure": {"cell": {"a": 3.862, "b": 10.361, "c": 14.839}, "sites": [["Sr", "2a", 0, 0, -0.0005], ["Nb", "2b", 0.5, 0, 0.1914], ["Nb", "2b", 0.5, 0, 0.4051], ["Nb", "4e", 0.5, 0.1817, 0.8368], ["Nb", "4e", 0.5, 0.1868, 0.5837], ["O", "2a", 0, 0, 0.1747], ["O", "2a", 0, 0, 0.396], ["O", "2b", 0.5, 0, 0.5417], ["O", "2b", 0.5, 0, 0.8864], ["O", "4d", 0, 0.1716, 0.86], ["O", "4d", 0, 0.186, 0.5861], ["O", "4e", 0.5, 0.1242, 0.2879], ["O", "4e", 0.5, 0.1277, 0.0844], ["O", "4e", 0.5, 0.1483, 0.7145], ["O", "4e", 0.5, 0.1926, 0.4451]], "relaxed_in": "r²SCAN", "starting_structure": "a calculated one from the Materials Project"}, "values": {"largest_longitudinal_e_C_per_m2": null, "largest_longitudinal_d_pC_per_N": null, "largest_shear_d_pC_per_N": null, "size_of_hydrostatic_d_pC_per_N": null, "largest_longitudinal_g_mV_m_per_N": null, "largest_thickness_coupling_k2_percent": null, "largest_shear_thickness_coupling_k2_percent": null, "largest_clamped_film_e31f_C_per_m2": null, "largest_harvesting_figure_GPa": null, "e_C_per_m2": null, "d_pC_per_N": null}, "ground_state": {"method": "r²SCAN", "program": "dft", "energy_above_hull_meV_per_atom": 19, "magnetic_order": "none"}, "notes_on_the_results": {"notes": ["No reliable coefficients were found. A vibration at Γ is imaginary, at 204i cm⁻¹, so in r²SCAN the crystal would distort, unless zero-point motion or heat holds it. The response to a strain is given only at a minimum. That vibration's kinetic energy is 51% O and 48% Nb. Moving the atoms along the vibration at 204i cm⁻¹ would lower the space group to Cm."]}, "run_times": {"this_property": ["r²SCAN DFPT Γ-point phonons, permittivity and Born charges with their ground state (23 atoms, 63 k-points, 128-point k-mesh for the field's response in a reduced basis): 10 min on 16 vCPUs (AMD EPYC)."]}}